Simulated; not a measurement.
{"formula": "NdAlGe", "space_group": "I4_1md", "property": "sound speeds, the Debye temperature, and rough estimates of the thermal conductivity", "method": {"name": "Christoffel's equation for sound, starting from the crystal as relaxed in PBE+D3", "program": "dft", "run_in": "PBE+D3", "by_quantity": ["Debye temperature, longitudinal speed of sound, transverse speed of sound: PBE+D3, from the elastic constants"], "in_general": "The elastic constants, from strained cells in the ground state's own method, give the speeds and the Debye temperature. Cahill's model gives the conductivity of a glass, and Slack's formula a rough one for the crystal, with no scattering calculated and the anharmonicity guessed from Poisson's ratio. In our test on 51 measured crystals, with r²SCAN's elastic constants, Slack's was typically off by a factor of 2.6, either way. The ground state's own program gives the stresses. Our own scripts fit the elastic constants to them, and apply the published formulas.", "caveats": ["Our PAW files hold the 4f electrons of Nd in the core, as those of a trivalent ion, so its 4f moments and levels are left out unless a method treats that shell by name."]}, "structure": {"cell": {"a": 4.214, "c": 14.655}, "sites": [["Nd", "4a", 0, 0, 0], ["Al", "4a", 0, 0, 0.416], ["Ge", "4a", 0, 0, 0.5817]], "relaxed_in": "PBE+D3", "starting_structure": "a calculated one from the Materials Project"}, "values": {"longitudinal_sound_speed_of_a_polycrystal_in_km/s": 5.1, "shear_sound_speed_of_a_polycrystal_in_km/s": 3.07, "Debye_mean_of_the_sound_speeds_in_km/s": 3.38, "highest_sound_speed_in_any_direction_in_km/s": 5.42, "lowest_sound_speed_in_any_direction_in_km/s": 2.57, "acoustic_impedance_of_a_polycrystal_in_MRayl": 31.8, "Debye_temperature_from_the_elastic_constants_in_K": 361, "least_lattice_thermal_conductivity_at_300_K_by_Cahill's_model_in_W/(m_K)": 0.74, "lattice_thermal_conductivity_at_300_K_by_Slack's_formula_in_W/(m_K)": null}, "notes_on_the_results": {"notes": ["Sound, from the elastic constants by the DFT code's PBE+D3: in a polycrystal 5.10 km/s lengthwise and 3.07 in shear, from a bulk modulus of 83.7 GPa, a shear modulus of 58.7 GPa and a density of 6.22 g/cm³. Its acoustic impedance is 31.8 MRayl.", "The three waves' speeds in km/s are 4.63, 3.48 and 3.19 along a; 5.42, 3.19 and 3.19 along c. Over all directions they range from 2.57 to 5.42.", "Debye temperature: 361 K, from a mean speed of 3.38 km/s, which is over the single crystal's directions and weights the slowest waves most.", "Cahill's model gives 0.74 W/(m K) at 300 K for the conductivity that its lattice would have as a glass, which is roughly the least that it could have.", "In PBE+D3 it is a metal, whose electrons carry and scatter heat, so Slack's estimate is left out."]}, "run_times": {"this_calculation": ["PBE+D3 relaxation in a fixed cell for the elastic constants, 4 runs (6 atoms, 16×16×16 k-mesh): from 28 s (4 steps) to 4.8 min (6 steps) on 16 vCPUs, summing to 7.0 min."]}}